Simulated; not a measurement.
{"formula": "La3PS6", "space_group": "Cmc2_1", "property": "band gap", "method": {"name": "HSE06, without phonons or spin–orbit coupling, but for the values that name the coupling", "program": "dft", "known_error": "In our tests on 150 semiconductors to which it gave 1 to 4 eV, HSE06 missed the measured gap by 0.3 eV on average, and was up to about 1 eV too narrow in ionic ones."}, "notes": ["HSE06's band edges were sought on its k-mesh, at points where the ground state's bands lie at or near their edges, and where its own levels pointed to a narrower gap. So a place that symmetry doesn't fix is usually taken from those bands, and is only rough.", "Coordinates of k are in the reciprocal axes of the conventional cell."], "values": {"band_gap_eV": 2.67, "gap_type": "indirect", "valence_top_at": "near k = (0, 0, 0.32)", "conduction_bottom_at": "near k = (0, 1, 0.25)", "least_direct_gap_eV": 2.72, "least_direct_gap_at": "near k = (0, 0.97, 0.33)", "band_gap_with_spin_orbit_eV": 2.67}, "structure": {"cell": {"a": 10.975, "b": 13.495, "c": 7.263}, "sites": [["La", "4a", 0, 0.1037, 0], ["La", "8b", 0.1888, 0.3972, 0.0626], ["P", "4a", 0, 0.3225, 0.6488], ["S", "4a", 0, 0.281, 0.2038], ["S", "4a", 0, 0.4664, 0.7911], ["S", "8b", 0.153, 0.2478, 0.7661], ["S", "8b", 0.1618, 0.0193, 0.2818]], "relaxed_in": "r²SCAN+rVV10", "starting_structure": "a calculated one from the Alexandria database"}, "ground_state": {"method": "r²SCAN+rVV10", "program": "dft", "energy_above_hull_meV_per_atom": 111, "band_gap_eV": 2.08, "magnetic_order": "none"}, "notes_on_the_results": {"notes": ["Spin–orbit coupling doesn't change the gap in r²SCAN on this structure, and so is taken not to change HSE06's."]}, "run_times": {"this_property": ["HSE06 single point with band energies (20 atoms, 36 k-points, bands at 7 k-points): 42 s on 32 vCPUs (AMD EPYC).", "r²SCAN single point (20 atoms, 24 k-points): 18 s on 4 vCPUs (AMD EPYC).", "r²SCAN single point (20 atoms, 105 k-points): 15 s on 16 vCPUs (AMD EPYC).", "r²SCAN single point with band energies, 3 runs (20 atoms, 24 k-points): from 14 s (bands at 28 k-points) to 19 s (bands at 47 k-points) on 16 vCPUs (AMD EPYC), summing to 50 s.", "r²SCAN+SOC single point with band energies (20 atoms, 24 k-points, with a search for the band edges over many further k-points): 2.5 min on 16 vCPUs (AMD EPYC).", "Together these used 80 vCPU-minutes.", "Of these, the runs added for a study of the band edges with spin–orbit coupling (methods run: r²SCAN, r²SCAN+SOC) used 58 vCPU-minutes.", "A calculation may also rest on runs that weren't added for it."]}}